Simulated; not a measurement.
{"formula": "NaSnBrCl2", "space_group": "P2_1/m", "property": "effective masses", "method": {"name": "r²SCAN+rVV10 without spin–orbit coupling or phonons, as the bare bands' conductivity masses, averaged over each edge's carriers at 300 K", "program": "The DFT code and BoltzTraP2 26.3.1", "known_error": "In our tests against HSE06 with spin–orbit coupling, r²SCAN's mean masses were 8% off for the electrons of 12 semiconductors and 13% off for the holes of nine, which were mostly too light."}, "notes": ["The layers lie in the bc plane.", "A carrier's mass is the harmonic mean over directions.", "The distance to the next band is the least at one k-point, among the states within 0.1 eV of the edge.", "Spin–orbit coupling on its heavy atoms can change the masses markedly.", "Coordinates of k are in the reciprocal axes of the conventional cell.", "The remaining notes are on the crystal's structure and ground state.", "The gap of a halide in r²SCAN+rVV10 is typically 25 to 35% too narrow, by our tests."], "caution": "The crystal's structure or ground state is in some doubt; see the notes after the results.", "values": {"electron_mass_mₑ": 0.62, "electron_masses_by_direction_mₑ": {"along b": 0.3, "at 6° from a": 0.96, "at 6° from the normal to the ab plane": 2.3}, "electron_mass_within_layers_mₑ": 0.52, "electron_density_of_states_mass_mₑ": 1.3, "effective_density_of_conduction_states_at_300_K_per_cm3": 3.7e+19, "conduction_bottom_at": "near k = (0.5, 0.33, 0.5)", "distance_to_the_next_conduction_band_eV": 0.54, "hole_mass_mₑ": 1.1, "hole_masses_by_direction_mₑ": {"along [10−1]": 0.44, "along b": 2.7, "at 20° from [101]": 23}, "hole_mass_within_layers_mₑ": 1.1, "hole_density_of_states_mass_mₑ": 5.6, "effective_density_of_valence_states_at_300_K_per_cm3": 3.3e+20, "valence_top_at": "near k = (0.17, 0.37, −0.29)", "distance_to_the_next_valence_band_eV": 0.0}, "structure": {"cell": {"a": 6.274, "b": 5.249, "c": 8.734, "beta": 74.94}, "sites": [["Na", "2e", 0.1703, 0.25, 0.0915], ["Sn", "2e", 0.2521, 0.25, 0.5832], ["Br", "2e", 0.5268, 0.25, 0.2303], ["Cl", "2e", -0.0483, 0.25, 0.8552], ["Cl", "2e", 0.9063, 0.25, 0.4452]], "relaxed_in": "r²SCAN+rVV10", "starting_structure": "a calculated one from the Alexandria database"}, "ground_state": {"method": "r²SCAN+rVV10", "program": "dft", "energy_above_hull_meV_per_atom": 91, "magnetic_order": "none"}, "notes_on_the_results": {"notes": ["The remaining notes are on the crystal's structure and ground state.", "The crystal's relaxation moved far from the starting structure."]}, "run_times": {"this_property": ["r²SCAN+rVV10 single point with band energies, 6 runs (10 atoms, 36 k-points): from 4 s (bands at 63 k-points) to 20 s (bands at 320 k-points) on 16 vCPUs, summing to 72 s.", "r²SCAN+rVV10 single point with band energies (10 atoms, 36 k-points, bands at 2 k-points): 6 s on 4 vCPUs (Intel Xeon).", "BoltzTraP2, band interpolation and Boltzmann transport (10 atoms, 3 bands, 636 irreducible k-points): 38 s on 4 vCPUs (AMD EPYC).", "Together these used 22 vCPU-minutes."]}}